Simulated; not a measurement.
{"series": "Capture at the levels of F_N–Sc_Ga in wurtzite GaN", "what_changes": "the charge", "about": "These values are gathered from the members' own records, and the series may have further members that aren't given here. A pair of members is compared in the methods that have both. The methods disagree on it if two put it in opposite orders, each by more than any stated margin, and it's otherwise too close to tell if one is within that margin. Signs are counted likewise. A percentage is null where the mean size is within the margin. Agreement between methods doesn't show that they're right.", "quantities": [{"quantity": "the level above the valence band, in eV", "methods_and_checks": ["DFT, in supercells of 120 to 224 sites, with the screened hybrid HSE06, r²SCAN with 1/ε∞ of exact exchange (DD-r²SCAN), the middle-range hybrid HISS and plain r²SCAN. Each has its own band edges and its own curves, along the line between the two charges' minima. A small v is a vacancy. HSE06's levels passed their lab check, missing 55 measured ones, mostly in Si, Ge and GaN, by 0.13 eV on average (10% of the gap), while HISS's and r²SCAN's failed it. HSE06's differences within a host missed by 0.14 eV, nearly their own mean size, its only three in oxides were about 0.4 eV too shallow, and no gate oxide or silicon nitride was checked."], "members": [{"member": "(+2/+1)", "note": "+1 is never the stable charge. Its own record has further notes.", "HSE06": 2.74, "DD-r²SCAN": 2.91, "HISS": 3.17, "r²SCAN": 2.12}, {"member": "(+1/0)", "note": "+1 is never the stable charge. Its own record has further notes. In F_N–Sc_Ga(0), F has left its site.", "HSE06": 2.43, "DD-r²SCAN": 2.71, "HISS": 2.92, "r²SCAN": 1.86}], "agreement": {"margin": 0.03, "all methods": {"on_each_member's_sign": {"disagree": 0}, "on_each_pair's_order": {"disagree": 0}}, "DD-r²SCAN against HSE06": {"on_each_member's_sign": {"disagree": 0}, "on_each_pair's_order": {"disagree": 0}, "mean_difference": 0.225, "mean_absolute_difference_as_percent_of_the_mean_size": 8.7, "mean_absolute_difference_in_changes_between_members_as_percent_of_their_mean_size": 35.5}, "HISS against HSE06": {"on_each_member's_sign": {"disagree": 0}, "on_each_pair's_order": {"disagree": 0}, "mean_difference": 0.46, "mean_absolute_difference_as_percent_of_the_mean_size": 17.8, "mean_absolute_difference_in_changes_between_members_as_percent_of_their_mean_size": 19.4}, "r²SCAN against HSE06": {"on_each_member's_sign": {"disagree": 0}, "on_each_pair's_order": {"disagree": 0}, "mean_difference": -0.595, "mean_absolute_difference_as_percent_of_the_mean_size": 23.0, "mean_absolute_difference_in_changes_between_members_as_percent_of_their_mean_size": 16.1}}}, {"quantity": "the mean of the two charges' relaxation energies, in eV", "methods_and_checks": ["DFT, in supercells of 120 to 224 sites, with the screened hybrid HSE06, r²SCAN with 1/ε∞ of exact exchange (DD-r²SCAN), the middle-range hybrid HISS and plain r²SCAN. Each has its own band edges and its own curves, along the line between the two charges' minima. A small v is a vacancy. These missed their lab check: 20 in HSE06, mostly in GaN, were too large by 0.17 eV on average (53% of their mean), as an offset and not a factor, though changes within a host were good to 28%."], "members": [{"member": "(+2/+1)", "note": "+1 is never the stable charge. Its own record has further notes. HSE06's, DD-r²SCAN's, HISS's and r²SCAN's rest on an extended curve."}, {"member": "(+1/0)", "note": "+1 is never the stable charge. Its own record has further notes. In F_N–Sc_Ga(0), F has left its site.", "HSE06": 1.12, "DD-r²SCAN": 1.11, "HISS": 1.1, "r²SCAN": 1.04}]}, {"quantity": "the classical barrier to capturing an electron, in eV, where the level is in the gap and the curves give one under 2.5", "methods_and_checks": ["DFT, in supercells of 120 to 224 sites, with the screened hybrid HSE06, r²SCAN with 1/ε∞ of exact exchange (DD-r²SCAN), the middle-range hybrid HISS and plain r²SCAN. Each has its own band edges and its own curves, along the line between the two charges' minima. A small v is a vacancy. These missed their lab check: half of 16 in HSE06 were 0.12 to 2.3 eV where the measured activation energy is under 0.09, so a high one doesn't show that the real capture is slow."], "members": [{"member": "(+2/+1)", "note": "+1 is never the stable charge. Its own record has further notes. HSE06's, DD-r²SCAN's, HISS's and r²SCAN's rest on an extended curve."}, {"member": "(+1/0)", "note": "+1 is never the stable charge. Its own record has further notes. In F_N–Sc_Ga(0), F has left its site.", "HSE06": 0.01, "DD-r²SCAN": 0.0, "HISS": 0.0, "r²SCAN": 0.06}]}, {"quantity": "the classical barrier to capturing a hole, in eV, where the level is in the gap and the curves give one under 2.5", "methods_and_checks": ["DFT, in supercells of 120 to 224 sites, with the screened hybrid HSE06, r²SCAN with 1/ε∞ of exact exchange (DD-r²SCAN), the middle-range hybrid HISS and plain r²SCAN. Each has its own band edges and its own curves, along the line between the two charges' minima. A small v is a vacancy. These missed their lab check: half of 16 in HSE06 were 0.12 to 2.3 eV where the measured activation energy is under 0.09, so a high one doesn't show that the real capture is slow."], "members": [{"member": "(+2/+1)", "note": "+1 is never the stable charge. Its own record has further notes."}, {"member": "(+1/0)", "note": "+1 is never the stable charge. Its own record has further notes. In F_N–Sc_Ga(0), F has left its site. HSE06's rests on an extended curve."}]}]}